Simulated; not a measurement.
{"formula": "Y2Sc2Sn2C", "space_group": "I4/mmm", "property": "band gap", "method": {"name": "HSE06, without phonons or spin–orbit coupling, but for the values that name the coupling", "program": "dft", "known_error": "In our tests HSE06 closed several narrow gaps, of up to 0.3 eV, and an optical one of 0.75 eV. A zero can also be false where the real crystal has a lower symmetry."}, "caution": "The crystal's structure or ground state is in some doubt; see the notes after the results.", "values": {"band_gap_eV": 0.0, "band_gap_with_spin_orbit_eV": 0.0}, "structure": {"cell": {"a": 4.529, "c": 15.731}, "sites": [["Y", "4e", 0, 0, 0.1589], ["Sc", "4c", 0, 0.5, 0], ["Sn", "4e", 0, 0, 0.3642], ["C", "2a", 0, 0, 0]], "relaxed_in": "r²SCAN", "starting_structure": "a calculated one from the Alexandria database"}, "ground_state": {"method": "r²SCAN", "program": "dft", "energy_above_hull_meV_per_atom": 0, "band_gap_eV": 0.0, "band_gap_with_spin_orbit_eV": 0.0, "magnetic_order": "none"}, "notes_on_the_results": {"notes": ["The valence and conduction bands overlap, by at least 0.13 eV.", "When HSE06 is made self-consistent with spin–orbit coupling, any gap is still under 0.05 eV.", "The remaining notes are on the crystal's structure and ground state.", "The ground state's bands, in r²SCAN, touch or overlap only slightly, and that functional can close a real gap."]}, "run_times": {"this_property": ["HSE06 single point with band energies (7 atoms, 147 k-points, bands at 10 k-points): 2.6 min on 16 vCPUs (AMD EPYC).", "HSE06+SOC single point with band energies (7 atoms, 147 k-points, bands at 2 k-points): 6.6 min on 16 vCPUs (AMD EPYC).", "Together these used 2.4 vCPU-hours."]}}